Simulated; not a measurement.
{"series": "Selective deposition: a molecule's loss from a layer of each inhibitor on methylated amorphous SiO₂ (a model of SiOCH), with 2.8 Si–CH₃ and 1.4 OH per nm², by HCl [hydrogen chloride]", "what_changes": "the inhibitor", "about": "These values are gathered from the members' own records, and the series may have further members that aren't given here. A pair of members is compared in the methods that have both. The methods disagree on it if two put it in opposite orders, each by more than any stated margin, and it's otherwise too close to tell if one is within that margin. Signs are counted likewise. A percentage is null where the mean size is within the margin. Agreement between methods doesn't show that they're right.", "quantities": [{"quantity": "the energy of the fastest reaction's top, from the reactants, in eV", "methods_and_checks": ["Each member is the first loss from one small, full layer, of a molecule from its better-held half (or of the nearest pairs, for a disulfide). A molecule's going back as it came is left out of the losses by heat. Which sorts were searched depends on what lies near those molecules, such as a proton of the face's, so a difference between members may be their packings' doing. A lower path, or another reaction altogether, may exist. Plane-wave PAW DFT on slabs in the DFT code. Learned potentials proposed the structures, r²SCAN+rVV10 converged them, and any other method is a single point on those. Energies have no zero-point terms. The fastest of the searched reactions is taken for each member, by transition-state theory at 250 °C and 10 Pa, so its sort can change along the series. No rate can exceed the gas's collisions with a site. A star marks what is bound to the surface, and an amorphous face is one small patch, whose sites may not be typical. A product can fall back until its by-product leaves, or until a further step uses it up, which is assumed to take a second. An H atom that splits off an arriving molecule on a metal is assumed not to return. This method's transition states missed our check against measurements: r²SCAN+rVV10 put 18 of 19, mostly of small molecules on silicon and metals, lower against the gas than experiments do, and was off by 0.38 eV on average (76% of their mean size, or 3.7 decades in a rate at 250 °C), and rev-vdW-DF2 by 0.30 eV (59%). A second check judged r²SCAN+rVV10's mean errors by pass marks that we fixed beforehand. Its measurements are mostly of small molecules, and its desorptions mostly of weakly bound ones, near 200 K. The 55 free-energy barriers to desorption from metals were 22% off, mostly too high, which passes, but is no better than guessing one value for all (rev-vdW-DF2 was 30% off, mostly too low, and misses). Without Au and Ag r²SCAN+rVV10's error is 32%, which would miss. The 31 on bare oxides and graphite were 18% off, which passes (rev-vdW-DF2 was 29% off, and misses). The 20 prefactors of desorption were 1.5 decades off, mostly too high, which only just passes, but is no better than guessing one value for all. The 16 free-energy barriers to a first reaction on metals were 26% off, mostly too low, which misses (rev-vdW-DF2 was 26% off, mostly too low, and misses). The 14 free-energy barriers to a layer's decomposition on metals were 51% off, mostly too high, which misses, and is no better than guessing one value for all (rev-vdW-DF2 was 50% off, and misses). The worst was four times too high, in a perfect layer that left its fragments no free site, and 3 more layers gave no value. The 10 chances that a precursor reacts at a collision were 4.2 decades off, too high in 8, which misses, and is no better than guessing one value for all (rev-vdW-DF2 was 4.0 decades off, too high in 8, and misses). About half of those references are our estimates from the dose that saturates a face, whereas the calculation is for its best site. The 12 chances that H₂ or CH₄ reacts at a collision with a metal were 1.6 decades off, too high in 12, which passes (rev-vdW-DF2 was 1.0 decades off, too high in 10, and passes). The 43 full layers' densities were 27% off, which misses. On metals the outcome was right for 42 of 43 molecules that react on heating, and 18 of 27 that leave whole, which misses. Another 5 of its slowest cases hadn't ended. No rate was checked for a precursor of Mo, Ru or Hf, on a native oxide, or for any precursor on a layer. These are calculated steps on ideal slabs, and no forecast of whether or where a film grows, even where the methods agree. A rule that we built on such steps called 22 of 50 published cases of selective deposition rightly (44%), where always saying “no selectivity” gets 25."], "members": [{"member": "AcOH [acetic acid]", "note": "C₂H₃O₂* + HCl → AcOH + Cl*. A stretch of its way has no located saddle, and a higher one may lie there. One of its bonds parts where no saddle was located, so its saddle is that of another stage.", "r²SCAN+rVV10": 0.3, "rev-vdW-DF2": 0.29, "optB88-vdW": 0.25, "HSE06-D3(BJ)": 0.29, "ωB97M-V": 0.36}, {"member": "SiMe₃(NMe₂) [(dimethylamino)trimethylsilane]", "note": "C₃H₉Si* + HCl → C₃H₉ClSi + H*.", "r²SCAN+rVV10": 1.1, "rev-vdW-DF2": 1.09, "optB88-vdW": 1.08, "HSE06-D3(BJ)": 1.15, "ωB97M-V": 1.17}], "agreement": {"margin": 0.03, "all methods": {"on_each_member's_sign": {"agree": 2, "disagree": 0}, "on_each_pair's_order": {"agree": 1, "disagree": 0}}, "rev-vdW-DF2 against r²SCAN+rVV10": {"on_each_member's_sign": {"agree": 2, "disagree": 0}, "on_each_pair's_order": {"agree": 1, "disagree": 0}, "mean_difference": -0.01, "mean_absolute_difference_as_percent_of_the_mean_size": 1.4, "mean_absolute_difference_in_changes_between_members_as_percent_of_their_mean_size": 0.0}, "optB88-vdW against r²SCAN+rVV10": {"on_each_member's_sign": {"agree": 2, "disagree": 0}, "on_each_pair's_order": {"agree": 1, "disagree": 0}, "mean_difference": -0.035, "mean_absolute_difference_as_percent_of_the_mean_size": 5.0, "mean_absolute_difference_in_changes_between_members_as_percent_of_their_mean_size": 3.7}, "HSE06-D3(BJ) against r²SCAN+rVV10": {"on_each_member's_sign": {"agree": 2, "disagree": 0}, "on_each_pair's_order": {"agree": 1, "disagree": 0}, "mean_difference": 0.02, "mean_absolute_difference_as_percent_of_the_mean_size": 4.3, "mean_absolute_difference_in_changes_between_members_as_percent_of_their_mean_size": 7.5}, "ωB97M-V against r²SCAN+rVV10": {"on_each_member's_sign": {"agree": 2, "disagree": 0}, "on_each_pair's_order": {"agree": 1, "disagree": 0}, "mean_difference": 0.065, "mean_absolute_difference_as_percent_of_the_mean_size": 9.3, "mean_absolute_difference_in_changes_between_members_as_percent_of_their_mean_size": 1.2}}}, {"quantity": "the fastest reaction's barrier from the bound molecule, in eV", "methods_and_checks": ["Each member is the first loss from one small, full layer, of a molecule from its better-held half (or of the nearest pairs, for a disulfide). A molecule's going back as it came is left out of the losses by heat. Which sorts were searched depends on what lies near those molecules, such as a proton of the face's, so a difference between members may be their packings' doing. A lower path, or another reaction altogether, may exist. Plane-wave PAW DFT on slabs in the DFT code. Learned potentials proposed the structures, r²SCAN+rVV10 converged them, and any other method is a single point on those. Energies have no zero-point terms. The fastest of the searched reactions is taken for each member, by transition-state theory at 250 °C and 10 Pa, so its sort can change along the series. No rate can exceed the gas's collisions with a site. A star marks what is bound to the surface, and an amorphous face is one small patch, whose sites may not be typical. A product can fall back until its by-product leaves, or until a further step uses it up, which is assumed to take a second. An H atom that splits off an arriving molecule on a metal is assumed not to return. This method's transition states missed our check against measurements: r²SCAN+rVV10 put 18 of 19, mostly of small molecules on silicon and metals, lower against the gas than experiments do, and was off by 0.38 eV on average (76% of their mean size, or 3.7 decades in a rate at 250 °C), and rev-vdW-DF2 by 0.30 eV (59%). A second check judged r²SCAN+rVV10's mean errors by pass marks that we fixed beforehand. Its measurements are mostly of small molecules, and its desorptions mostly of weakly bound ones, near 200 K. The 55 free-energy barriers to desorption from metals were 22% off, mostly too high, which passes, but is no better than guessing one value for all (rev-vdW-DF2 was 30% off, mostly too low, and misses). Without Au and Ag r²SCAN+rVV10's error is 32%, which would miss. The 31 on bare oxides and graphite were 18% off, which passes (rev-vdW-DF2 was 29% off, and misses). The 20 prefactors of desorption were 1.5 decades off, mostly too high, which only just passes, but is no better than guessing one value for all. The 16 free-energy barriers to a first reaction on metals were 26% off, mostly too low, which misses (rev-vdW-DF2 was 26% off, mostly too low, and misses). The 14 free-energy barriers to a layer's decomposition on metals were 51% off, mostly too high, which misses, and is no better than guessing one value for all (rev-vdW-DF2 was 50% off, and misses). The worst was four times too high, in a perfect layer that left its fragments no free site, and 3 more layers gave no value. The 10 chances that a precursor reacts at a collision were 4.2 decades off, too high in 8, which misses, and is no better than guessing one value for all (rev-vdW-DF2 was 4.0 decades off, too high in 8, and misses). About half of those references are our estimates from the dose that saturates a face, whereas the calculation is for its best site. The 12 chances that H₂ or CH₄ reacts at a collision with a metal were 1.6 decades off, too high in 12, which passes (rev-vdW-DF2 was 1.0 decades off, too high in 10, and passes). The 43 full layers' densities were 27% off, which misses. On metals the outcome was right for 42 of 43 molecules that react on heating, and 18 of 27 that leave whole, which misses. Another 5 of its slowest cases hadn't ended. No rate was checked for a precursor of Mo, Ru or Hf, on a native oxide, or for any precursor on a layer. These are calculated steps on ideal slabs, and no forecast of whether or where a film grows, even where the methods agree. A rule that we built on such steps called 22 of 50 published cases of selective deposition rightly (44%), where always saying “no selectivity” gets 25."], "members": [{"member": "AcOH [acetic acid]", "note": "C₂H₃O₂* + HCl → AcOH + Cl*. A stretch of its way has no located saddle, and a higher one may lie there. One of its bonds parts where no saddle was located, so its saddle is that of another stage.", "r²SCAN+rVV10": 0.68, "rev-vdW-DF2": 0.64, "optB88-vdW": 0.67, "HSE06-D3(BJ)": 0.67, "ωB97M-V": 0.72}, {"member": "SiMe₃(NMe₂) [(dimethylamino)trimethylsilane]", "note": "C₃H₉Si* + HCl → C₃H₉ClSi + H*.", "r²SCAN+rVV10": 1.4, "rev-vdW-DF2": 1.35, "optB88-vdW": 1.4, "HSE06-D3(BJ)": 1.45, "ωB97M-V": 1.45}], "agreement": {"margin": 0.03, "all methods": {"on_each_member's_sign": {"agree": 2, "disagree": 0}, "on_each_pair's_order": {"agree": 1, "disagree": 0}}, "rev-vdW-DF2 against r²SCAN+rVV10": {"on_each_member's_sign": {"agree": 2, "disagree": 0}, "on_each_pair's_order": {"agree": 1, "disagree": 0}, "mean_difference": -0.045, "mean_absolute_difference_as_percent_of_the_mean_size": 4.3, "mean_absolute_difference_in_changes_between_members_as_percent_of_their_mean_size": 1.4}, "optB88-vdW against r²SCAN+rVV10": {"on_each_member's_sign": {"agree": 2, "disagree": 0}, "on_each_pair's_order": {"agree": 1, "disagree": 0}, "mean_difference": -0.005, "mean_absolute_difference_as_percent_of_the_mean_size": 0.5, "mean_absolute_difference_in_changes_between_members_as_percent_of_their_mean_size": 1.4}, "HSE06-D3(BJ) against r²SCAN+rVV10": {"on_each_member's_sign": {"agree": 2, "disagree": 0}, "on_each_pair's_order": {"agree": 1, "disagree": 0}, "mean_difference": 0.02, "mean_absolute_difference_as_percent_of_the_mean_size": 2.9, "mean_absolute_difference_in_changes_between_members_as_percent_of_their_mean_size": 8.3}, "ωB97M-V against r²SCAN+rVV10": {"on_each_member's_sign": {"agree": 2, "disagree": 0}, "on_each_pair's_order": {"agree": 1, "disagree": 0}, "mean_difference": 0.045, "mean_absolute_difference_as_percent_of_the_mean_size": 4.3, "mean_absolute_difference_in_changes_between_members_as_percent_of_their_mean_size": 1.4}}}, {"quantity": "the fastest reaction's effective free-energy barrier G at 250 °C and 10 Pa, in eV, such that its rate for a site is (kT/h) exp(−G/kT)", "methods_and_checks": ["Each member is the first loss from one small, full layer, of a molecule from its better-held half (or of the nearest pairs, for a disulfide). A molecule's going back as it came is left out of the losses by heat. Which sorts were searched depends on what lies near those molecules, such as a proton of the face's, so a difference between members may be their packings' doing. A lower path, or another reaction altogether, may exist. Plane-wave PAW DFT on slabs in the DFT code. Learned potentials proposed the structures, r²SCAN+rVV10 converged them, and any other method is a single point on those. Energies have no zero-point terms. The fastest of the searched reactions is taken for each member, by transition-state theory at 250 °C and 10 Pa, so its sort can change along the series. No rate can exceed the gas's collisions with a site. A star marks what is bound to the surface, and an amorphous face is one small patch, whose sites may not be typical. A product can fall back until its by-product leaves, or until a further step uses it up, which is assumed to take a second. An H atom that splits off an arriving molecule on a metal is assumed not to return. This method's transition states missed our check against measurements: r²SCAN+rVV10 put 18 of 19, mostly of small molecules on silicon and metals, lower against the gas than experiments do, and was off by 0.38 eV on average (76% of their mean size, or 3.7 decades in a rate at 250 °C), and rev-vdW-DF2 by 0.30 eV (59%). A second check judged r²SCAN+rVV10's mean errors by pass marks that we fixed beforehand. Its measurements are mostly of small molecules, and its desorptions mostly of weakly bound ones, near 200 K. The 55 free-energy barriers to desorption from metals were 22% off, mostly too high, which passes, but is no better than guessing one value for all (rev-vdW-DF2 was 30% off, mostly too low, and misses). Without Au and Ag r²SCAN+rVV10's error is 32%, which would miss. The 31 on bare oxides and graphite were 18% off, which passes (rev-vdW-DF2 was 29% off, and misses). The 20 prefactors of desorption were 1.5 decades off, mostly too high, which only just passes, but is no better than guessing one value for all. The 16 free-energy barriers to a first reaction on metals were 26% off, mostly too low, which misses (rev-vdW-DF2 was 26% off, mostly too low, and misses). The 14 free-energy barriers to a layer's decomposition on metals were 51% off, mostly too high, which misses, and is no better than guessing one value for all (rev-vdW-DF2 was 50% off, and misses). The worst was four times too high, in a perfect layer that left its fragments no free site, and 3 more layers gave no value. The 10 chances that a precursor reacts at a collision were 4.2 decades off, too high in 8, which misses, and is no better than guessing one value for all (rev-vdW-DF2 was 4.0 decades off, too high in 8, and misses). About half of those references are our estimates from the dose that saturates a face, whereas the calculation is for its best site. The 12 chances that H₂ or CH₄ reacts at a collision with a metal were 1.6 decades off, too high in 12, which passes (rev-vdW-DF2 was 1.0 decades off, too high in 10, and passes). The 43 full layers' densities were 27% off, which misses. On metals the outcome was right for 42 of 43 molecules that react on heating, and 18 of 27 that leave whole, which misses. Another 5 of its slowest cases hadn't ended. No rate was checked for a precursor of Mo, Ru or Hf, on a native oxide, or for any precursor on a layer. These are calculated steps on ideal slabs, and no forecast of whether or where a film grows, even where the methods agree. A rule that we built on such steps called 22 of 50 published cases of selective deposition rightly (44%), where always saying “no selectivity” gets 25."], "members": [{"member": "AcOH [acetic acid]", "note": "C₂H₃O₂* + HCl → AcOH + Cl*. A stretch of its way has no located saddle, and a higher one may lie there. One of its bonds parts where no saddle was located, so its saddle is that of another stage. In r²SCAN+rVV10 that rate is 10^-3.9 s⁻¹.", "r²SCAN+rVV10": 1.76, "rev-vdW-DF2": 1.74, "optB88-vdW": 1.71, "HSE06-D3(BJ)": 1.74, "ωB97M-V": 1.82}, {"member": "SiMe₃(NMe₂) [(dimethylamino)trimethylsilane]", "note": "C₃H₉Si* + HCl → C₃H₉ClSi + H*. In r²SCAN+rVV10 that rate is 10^-10.8 s⁻¹.", "r²SCAN+rVV10": 2.47, "rev-vdW-DF2": 2.46, "optB88-vdW": 2.45, "HSE06-D3(BJ)": 2.52, "ωB97M-V": 2.54}], "agreement": {"margin": 0.05, "all methods": {"on_each_member's_sign": {"agree": 2, "disagree": 0}, "on_each_pair's_order": {"agree": 1, "disagree": 0}}, "rev-vdW-DF2 against r²SCAN+rVV10": {"on_each_member's_sign": {"agree": 2, "disagree": 0}, "on_each_pair's_order": {"agree": 1, "disagree": 0}, "mean_difference": -0.015, "mean_absolute_difference_as_percent_of_the_mean_size": 0.7, "mean_absolute_difference_in_changes_between_members_as_percent_of_their_mean_size": 1.4}, "optB88-vdW against r²SCAN+rVV10": {"on_each_member's_sign": {"agree": 2, "disagree": 0}, "on_each_pair's_order": {"agree": 1, "disagree": 0}, "mean_difference": -0.035, "mean_absolute_difference_as_percent_of_the_mean_size": 1.7, "mean_absolute_difference_in_changes_between_members_as_percent_of_their_mean_size": 4.2}, "HSE06-D3(BJ) against r²SCAN+rVV10": {"on_each_member's_sign": {"agree": 2, "disagree": 0}, "on_each_pair's_order": {"agree": 1, "disagree": 0}, "mean_difference": 0.015, "mean_absolute_difference_as_percent_of_the_mean_size": 1.7, "mean_absolute_difference_in_changes_between_members_as_percent_of_their_mean_size": 9.9}, "ωB97M-V against r²SCAN+rVV10": {"on_each_member's_sign": {"agree": 2, "disagree": 0}, "on_each_pair's_order": {"agree": 1, "disagree": 0}, "mean_difference": 0.065, "mean_absolute_difference_as_percent_of_the_mean_size": 3.1, "mean_absolute_difference_in_changes_between_members_as_percent_of_their_mean_size": 1.4}}}]}